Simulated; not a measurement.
{"conductor": "TaAs (TaAs type)", "space_group": "I4_1md (109)", "shape": "a free-standing (001) film whose faces are the two unlike sides of one cut, with the upper ending in Ta", "atoms_in_the_bare_cut's_repeat": "Ta2As2", "cover_on_the_upper_face": "F", "nominal_thickness_nm_at_r²SCAN's_lattice": 0.59, "series": ["The (001) films of TaAs (TaAs type) whose faces are the two unlike sides of one cut, with the upper ending in Ta, with F on the upper face", "Covers on the 0.59 nm (001) film of TaAs (TaAs type) whose faces are the two unlike sides of one cut, with the upper ending in Ta"], "about": "The ballistic conductance counts the channels that are open along the current, with the atoms at rest. It's the most that this perfect periodic structure could pass, with ideal contacts, and isn't a resistivity: a real line conducts far less once it's longer than a mean free path, and roughness can scatter its surface's states most.", "method": "Plane-wave PAW DFT in VASP, in r²SCAN, PBEsol, RPBE and PBEsol+SOC, at 450 eV, with the datasets F, As and Ta_pv, about 13 Å of vacuum and no dipole correction. The structure is r²SCAN's, and in PBEsol and RPBE it's scaled evenly to that method's own bulk volume, without being relaxed again. PBEsol+SOC adds spin–orbit coupling to PBEsol's converged potential, without further self-consistency. The self-consistent run, which gives the work function, has a Gaussian smearing of 0.06 eV, and k-points that span 60 Å or more. In its fixed potential we took the bands and their slopes at 739 k-points in r²SCAN, on a mesh that is 2 times as fine near the Fermi level. Our own script then continued each level linearly across its cell of that mesh, found the chemical potential at 300 K, and averaged the number of open channels over the electrons' energies. The bulk's values are calculated likewise, along the same direction, with our tests' finer mesh and shorter step, which may still leave them a few per cent too high. The nominal thickness is that of a layer that holds the conductor's atoms at the bulk's mean volume for an atom. The adsorption energy is over the bare film and half of a molecule of F2, at 0 K and with no zero-point energy, so a negative one binds. 1 fΩ m² is 10⁻¹⁵ Ω m², and one quantum is 77.5 µS.", "structure_found_by": "It's a flat cut through the crystal. It keeps r²SCAN's bulk lattice along its plane, in the shortest repeat. PBEsol relaxed all its atoms, both as cut and from a shaken start with no symmetry. The shaken one ended no lower, to within 4 meV, so r²SCAN then relaxed the other. Longer repeats and other packings weren't searched, so it needn't be the lowest form, and a real film might reconstruct or break up. One F atom in each repeat was then set on the upper face at 6 places in turn, and the whole film was shaken and relaxed in PBEsol. Those ended up to 0.29 eV apart, and r²SCAN relaxed the lowest, in any symmetry that it nearly had and that cost it no energy. It did the same for the next that was over 0.02 eV higher, and this is the lower of the two. Other coverages, other orders and starts beneath the face weren't tried. The cover has one atom in each repeat of the bare film, or 8.4 per nm². It's perfectly ordered, so it changes the bands but scatters nothing. Its atoms lie 3.4 Å apart, in rows that are 3.4 Å apart and run at 0° to [010] and 90° to [100]. r²SCAN's relaxation has 0.1 eV of smearing, and k-points that span 40 Å or more. With those it also tried a start with parallel moments and one with mixed signs. No moment of 0.1 μB stayed that lowers the cell by 3 meV, so the final runs start with no spin. The bare film, with which it's compared, is magnetic.", "tests": "Our sums gave free electrons' exact conductance within 1% in one, two and three dimensions, but they can miscount at a node or a small gap, usually upwards, unless the mesh there is very fine. Several metals' bulk conductances are within about 1% of those that a second code, our DFT code, gave by another method, and CoSi's and CuAl2's within 3%. A finer mesh moved most tested bulks' by at most about 1%. In seven films, of Cu, Ru, Mo, NiAl, MoP, CoSi and NbAs, a cutoff of 600 eV, 5 Å more vacuum, denser k-points or a finer mesh for the bands moved r²SCAN's conductance by at most 1.1%, its excess energy by 0.4% and its work function by 0.03 eV (0.7%). ", "lab_check": "The conductance hasn't been checked against measurements. The work functions missed our check, on 24 clean faces of ten elements, in films of 1.5 nm or more, against Derry, Kern and Worth's recommended values (as arXiv:1902.07811 quotes them). On average r²SCAN's were 0.28 eV (5.9%) off, PBEsol's 0.20 eV (4.2%) and RPBE's 0.41 eV (8.7%), mostly too low, where our mark was 5%. Their changes between faces were 38 to 43% off, against a mark of 35%, though about 89% had the right sign.", "doubts": ["Some of these results are doubtful; see the notes after them."], "results": {"r²SCAN": {"ballistic_conductance_along": {"[010]": {"in_quanta_of_2e2_over_h_per_nm_of_width": 2.74, "per_area_of_the_cross_section_per_fOhm_m2": 0.363, "the_bulk's_per_fOhm_m2": 0.0381, "over_the_bulk's": 9.53, "over_the_bare_film's": 0.845, "quanta_with_the_chemical_potential_shifted_by_eV": {"-0.2": 3.48, "-0.1": 3.33, "+0.1": 2.78, "+0.2": 2.78}, "conductivity_over_the_bulk's_if_all_states_had_one_lifetime": 5.84}, "[100]": {"in_quanta_of_2e2_over_h_per_nm_of_width": 4.53, "per_area_of_the_cross_section_per_fOhm_m2": 0.599, "the_bulk's_per_fOhm_m2": 0.0381, "over_the_bulk's": 15.7, "over_the_bare_film's": 1.01, "quanta_with_the_chemical_potential_shifted_by_eV": {"-0.2": 3.83, "-0.1": 4.26, "+0.1": 5.16, "+0.2": 4.87}, "conductivity_over_the_bulk's_if_all_states_had_one_lifetime": 13.1}}, "density_of_states_at_the_chemical_potential_per_eV_and_atom_of_the_conductor": 0.502, "the_bulk's_density_of_states": 0.0314, "mean_of_the_two_faces'_work_functions_eV": 5.59, "adsorption_energy_eV_per_atom": -5.16}, "PBEsol": {"lengths_scaled_by": 0.994, "ballistic_conductance_along": {"[010]": {"in_quanta_of_2e2_over_h_per_nm_of_width": 3.68, "per_area_of_the_cross_section_per_fOhm_m2": 0.489, "the_bulk's_per_fOhm_m2": 0.0376, "over_the_bulk's": 13.0, "over_the_bare_film's": 1.06, "quanta_with_the_chemical_potential_shifted_by_eV": {"-0.2": 3.58, "-0.1": 3.74, "+0.1": 3.79, "+0.2": 2.89}, "conductivity_over_the_bulk's_if_all_states_had_one_lifetime": 8.19}, "[100]": {"in_quanta_of_2e2_over_h_per_nm_of_width": 4.46, "per_area_of_the_cross_section_per_fOhm_m2": 0.593, "the_bulk's_per_fOhm_m2": 0.0376, "over_the_bulk's": 15.8, "over_the_bare_film's": 0.912, "quanta_with_the_chemical_potential_shifted_by_eV": {"-0.2": 3.78, "-0.1": 4.16, "+0.1": 4.81, "+0.2": 4.39}, "conductivity_over_the_bulk's_if_all_states_had_one_lifetime": 12.4}}, "density_of_states_at_the_chemical_potential_per_eV_and_atom_of_the_conductor": 0.614, "the_bulk's_density_of_states": 0.0321, "mean_of_the_two_faces'_work_functions_eV": 5.45, "adsorption_energy_eV_per_atom": -4.98}, "RPBE": {"lengths_scaled_by": 1.0099, "ballistic_conductance_along": {"[010]": {"in_quanta_of_2e2_over_h_per_nm_of_width": 3.21, "per_area_of_the_cross_section_per_fOhm_m2": 0.42, "the_bulk's_per_fOhm_m2": 0.0378, "over_the_bulk's": 11.1, "over_the_bare_film's": 0.961, "quanta_with_the_chemical_potential_shifted_by_eV": {"-0.2": 3.51, "-0.1": 3.44, "+0.1": 3.47, "+0.2": 2.74}, "conductivity_over_the_bulk's_if_all_states_had_one_lifetime": 6.95}, "[100]": {"in_quanta_of_2e2_over_h_per_nm_of_width": 4.43, "per_area_of_the_cross_section_per_fOhm_m2": 0.58, "the_bulk's_per_fOhm_m2": 0.0378, "over_the_bulk's": 15.4, "over_the_bare_film's": 0.943, "quanta_with_the_chemical_potential_shifted_by_eV": {"-0.2": 3.7, "-0.1": 4.12, "+0.1": 4.97, "+0.2": 4.31}, "conductivity_over_the_bulk's_if_all_states_had_one_lifetime": 12.5}}, "density_of_states_at_the_chemical_potential_per_eV_and_atom_of_the_conductor": 0.604, "the_bulk's_density_of_states": 0.0355, "mean_of_the_two_faces'_work_functions_eV": 5.37, "adsorption_energy_eV_per_atom": -4.77}, "PBEsol+SOC": {"lengths_scaled_by": 0.994, "ballistic_conductance_along": {"[010]": {"in_quanta_of_2e2_over_h_per_nm_of_width": 3.91, "per_area_of_the_cross_section_per_fOhm_m2": 0.52, "the_bulk's_per_fOhm_m2": 0.0291, "over_the_bulk's": 17.9, "quanta_with_the_chemical_potential_shifted_by_eV": {"-0.2": 3.78, "-0.1": 3.93, "+0.1": 3.31, "+0.2": 2.7}, "conductivity_over_the_bulk's_if_all_states_had_one_lifetime": 15.8}, "[100]": {"in_quanta_of_2e2_over_h_per_nm_of_width": 4.37, "per_area_of_the_cross_section_per_fOhm_m2": 0.582, "the_bulk's_per_fOhm_m2": 0.0291, "over_the_bulk's": 20.0, "quanta_with_the_chemical_potential_shifted_by_eV": {"-0.2": 3.96, "-0.1": 4.14, "+0.1": 4.44, "+0.2": 4.01}, "conductivity_over_the_bulk's_if_all_states_had_one_lifetime": 21.1}}, "density_of_states_at_the_chemical_potential_per_eV_and_atom_of_the_conductor": 0.617, "the_bulk's_density_of_states": 0.038}}, "agreement_on_the_conductance_per_area": {"[010]": {"range_across_methods_as_percent_of_their_mean": 35, "it_is": "above the bulk's in every method"}, "[100]": {"range_across_methods_as_percent_of_their_mean": 3, "it_is": "above the bulk's in every method"}}, "inside_the_film": {"about": "In r²SCAN. The shares of the conductance along [010] weigh each state by its projections on the atoms' spheres, which favour d orbitals.", "layers": 4, "spacings_of_the_top_layers_in_the_bulk_and_here_A": [[0.968, 0.92], [1.962, 1.991], [0.968, 1.024]], "the_cover": {"atoms_per_nm2": 8.4, "height_over_the_conductor's_highest_atom_A": 1.87, "bonds_within_1.25_times_its_shortest_A": {"Ta": [1.87]}, "percent_of_the_conductance": 4.3}, "percent_of_the_conductance_by_layer_from_the_top": [["Ta", 44.0], ["As", 4.6], ["Ta", 36.0], ["As", 11.1]]}, "structure_in_r²SCAN": {"repeat_A": [[3.4446, 0.0, 0.0], [0.0, 3.4446, 0.0]], "currents'_directions": {"[010]": [1.0, 0.0, 0.0], "[100]": [0.0, -1.0, 0.0]}, "atoms_A": [["As", 2.08, 0.352, 7.245], ["Ta", 0.358, 2.074, 8.27], ["As", 2.08, 2.074, 10.26], ["Ta", 0.358, 0.352, 11.18], ["F", 0.358, 0.352, 13.05]]}, "notes_on_the_results": {"doubts": ["Of the bare film. It has moments in r²SCAN, unlike the bulk in these runs. r²SCAN tends to overestimate a metal's moments, so they may be too large or spurious."]}, "run_times": ["r²SCAN relaxation of a bulk crystal, in VASP, 2 runs (4 atoms): 40 to 210 s each on 16 vCPUs (AMD EPYC, Intel Xeon).", "r²SCAN bands of a bulk crystal, in VASP (4 atoms): 4,502 s on 32 vCPUs (Intel Xeon).", "PBEsol relaxation of a bulk crystal, in VASP, 2 runs (4 atoms): 20 to 116 s each on 16 vCPUs (AMD EPYC).", "PBEsol bands of a bulk crystal, in VASP (4 atoms): 2,964 s on 32 vCPUs (AMD EPYC).", "RPBE relaxation of a bulk crystal, in VASP, 2 runs (4 atoms): 23 to 119 s each on 16 vCPUs (AMD EPYC).", "RPBE bands of a bulk crystal, in VASP (4 atoms): 3,345 s on 32 vCPUs (AMD EPYC).", "PBEsol bands with spin–orbit coupling of a bulk crystal, in VASP (4 atoms): 20,873 s on 32 vCPUs (Intel Xeon).", "PBEsol relaxation of a film, in VASP, 10 runs (4 to 5 atoms): 21 to 275 s each on 16 vCPUs (AMD EPYC, Intel Xeon).", "r²SCAN relaxation of a film, in VASP, 4 runs (4 to 5 atoms): 162 to 542 s each on 16 vCPUs (AMD EPYC).", "r²SCAN single point of a film, in VASP, 8 runs (4 to 5 atoms): 151 to 668 s each on 16 vCPUs (AMD EPYC).", "r²SCAN bands of a film, in VASP, 2 runs (4 to 5 atoms): 995 to 1,543 s each on 16 vCPUs (AMD EPYC, Intel Xeon).", "r²SCAN single point of a bulk crystal, in VASP (4 atoms): 140 s on 16 vCPUs (AMD EPYC).", "PBEsol bands of a film, in VASP, 2 runs (4 to 5 atoms): 477 to 541 s each on 16 vCPUs (Intel Xeon).", "PBEsol single point of a film, in VASP, 2 runs (4 atoms): 88 to 93 s each on 16 vCPUs (AMD EPYC, Intel Xeon).", "PBEsol single point of a bulk crystal, in VASP (4 atoms): 45 s on 16 vCPUs (Intel Xeon).", "RPBE bands of a film, in VASP, 2 runs (4 to 5 atoms): 471 to 584 s each on 16 vCPUs (AMD EPYC, Intel Xeon).", "RPBE single point of a film, in VASP, 2 runs (4 atoms): 121 to 128 s each on 16 vCPUs (AMD EPYC).", "RPBE single point of a bulk crystal, in VASP (4 atoms): 52 s on 16 vCPUs (AMD EPYC).", "PBEsol relaxation of a film, in VASP, which ended unfinished, 2 runs (5 atoms): 443 to 557 s each on 16 vCPUs (AMD EPYC, Intel Xeon).", "r²SCAN relaxation of a molecule, in VASP, 2 runs (2 atoms): 22 to 31 s each on 16 vCPUs (AMD EPYC).", "r²SCAN single point of a molecule, in VASP (2 atoms): 42 s on 16 vCPUs (AMD EPYC).", "PBEsol relaxation of a molecule, in VASP, 2 runs (2 atoms): 6 to 47 s each on 16 vCPUs (AMD EPYC).", "PBEsol single point of a molecule, in VASP (2 atoms): 12 s on 16 vCPUs (AMD EPYC).", "RPBE relaxation of a molecule, in VASP, 2 runs (2 atoms): 8 to 17 s each on 16 vCPUs (AMD EPYC).", "RPBE single point of a molecule, in VASP (2 atoms): 12 s on 16 vCPUs (AMD EPYC).", "PBEsol bands with spin–orbit coupling of a film, in VASP (5 atoms): 2,795 s on 16 vCPUs (Intel Xeon)."]}